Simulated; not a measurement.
{"formula": "YVO4", "space_group": "Cmcm", "property": "point defect", "of": {"defect": "interstitial O"}, "method": {"name": "r²SCAN supercell at one k-point, searched from several starting structures in PBEsol, corrected for its size, and set against HSE06's band edges", "program": "VASP 6.6.1, with our DFT code for the band edges and the permittivity, and pydefect 0.10.1 for the correction"}, "notes": ["Charges from +2 to −2 were calculated, in a supercell of 72 atoms whose images lie 9.7 Å apart. There, at one mean-value k-point, away from Γ, VASP relaxed 16 defect structures with PBEsol, and then, with r²SCAN, the best at each charge that the defect held. A relaxation stops, often at its first step in the second functional, once it is predicted to gain under 4 meV more in the first or 8 meV in the second, and that gain is counted. One that runs out of steps may have up to 50 meV left. The size correction (after Kumagai and Oba) uses a static permittivity of 9.8 to 16.8 by axis.", "Each charge's spin was chosen at a k-point that splits degenerate levels, and in PBEsol unless another came close there, so a higher one may be the true one. Only its likeliest places were calculated, so a lower one may have been missed. Only the nearest neighbours are listed, so longer bonds may be left out. In such a compound of V, HSE06's gap may be too wide as well as too narrow, and the levels' depths err with it. The edges' error also passes into the formation energies of charged states, and of those with a shallow or localised carrier.", "The remaining notes are on the crystal's structure and ground state.", "In our tests on thirteen oxides of pentavalent V, the gap in r²SCAN was from 13% narrower than the measured one to 30% wider, and more often wider."], "caution": "Some of these results are doubtful; see the notes after them.", "values": {"host_band_gap_eV": 4.88, "stable_charges": [2, 1, 0, -1, -2], "transition_levels": [{"charges": "+2/+1", "above_valence_band_eV": 0.74, "below_conduction_band_eV": 4.13}, {"charges": "+1/0", "above_valence_band_eV": 1.55, "below_conduction_band_eV": 3.32}, {"charges": "0/-1", "above_valence_band_eV": 2.84, "below_conduction_band_eV": 2.04}, {"charges": "-1/-2", "above_valence_band_eV": 3.12, "below_conduction_band_eV": 1.76}], "formation_energy_with_fermi_level_at_valence_band_top_eV": {"+2": -0.01, "+1": 0.73, "0": 2.28, "-1": 5.12, "-2": 8.24}, "formation_energy_with_fermi_level_in_mid_gap_eV": 2.28, "growth_for_these_energies": {"favours_the_defect": "most", "chemical_potentials_from_elements_at_0_K_eV": {"O": -1.1}, "in_equilibrium_with": ["O₂ gas at 1000 K and 1 bar"]}, "opposite_growth": {"chemical_potentials_from_elements_at_0_K_eV": {"O": -2.56}, "in_equilibrium_with": ["solid Y₅V₂O₁₂ from Alexandria", "solid V₄O₇ from the Materials Project"], "adds_to_formation_energy_eV": 1.46}, "unpaired_electrons": {"+2": 0, "+1": 1, "0": 0, "-1": 1, "-2": 0}, "capture_of_a_carrier": {"charge_before": -1, "captures": "hole", "zero_phonon_line_eV": 2.84, "relaxation_energy_eV": 2.43, "mean_phonon_energy_meV": null, "huang_rhys_factor": null, "classical_barrier_to_nonradiative_capture_eV": null, "emission_peak_if_radiative_eV": null, "emission_width_at_300_K_eV": null}}, "structure": {"cell": {"a": 5.781, "b": 8.639, "c": 7.165}, "sites": [["Y", "4a", 0, 0, 0], ["V", "4c", 0, 0.3648, 0.25], ["O", "8f", 0, 0.2555, 0.0582], ["O", "8g", 0.2452, 0.9757, 0.25]], "relaxed_in": "r²SCAN", "starting_structure": "a calculated one from the Open Quantum Materials Database"}, "ground_state": {"method": "r²SCAN", "program": "our DFT code", "energy_above_hull_meV_per_atom": 97, "magnetic_order": "none"}, "notes_on_the_results": {"notes": ["Aligned by the mean electrostatic potential, HSE06's valence-band top lies 0.68 eV below r²SCAN's, and its conduction-band bottom 0.53 eV above r²SCAN's, whose gap is 3.66 eV with the supercell's settings. Unless it is said below, a deep level stays put while those edges move, so its depth changes by that edge's shift.", "At a charge of −2, it has 2 V at 2.21 to 2.24 Å, 2 Y at 2.30 Å and 6 O at 2.56 to 2.63 Å. At a charge of −1, with one unpaired electron and 66% of the atoms' spin on one O, it has 2 V at 2.20 Å, 6 O at 2.32 to 2.58 Å and 2 Y at 2.49 Å. At a charge of 0, it has 1 O at 1.53 Å. At a charge of +1, with one unpaired electron and 88% of the atoms' spin on two O, it has 1 O at 1.35 Å. At a charge of +2, it has 2 O at 1.44 to 1.50 Å.", "From its element at 0 K, whatever else that would form, it costs 1.10 eV less.", "At a charge of −1 the defect can capture a hole from the valence-band top, which frees 2.84 eV. The atoms then rearrange, by 17.3 amu^½ Å in mass-weighted distance, and give 2.43 eV to phonons, so the emission peaks at 0.41 eV. Of that relaxation, 0.30 eV is the correction for the cell's size, mostly for the ions' polarisation beyond it. The motion and its forces are only those within the cell. An atom moves by 1.5 Å or more, so that distance is too long if a like site lies nearer. By the forces that set off that motion, the phonons' mean energy is 25 meV, and so the Huang–Rhys factor is 98. That makes the band 0.58 eV wide at half its height in the cold, and 0.87 eV at 300 K. The two states' parabolas cross 0.02 eV up, which is the classical barrier to capture without light. Any error in HSE06's gap passes into these energies. One pair of parabolas doesn't describe so long a move, so the phonons' energy, the Huang–Rhys factor and the barrier can't be trusted. By these energies so much of what the capture frees goes to phonons that it would hardly give light, so its peak and width are only for information. The hole is taken from its band's edge, though by this method it first traps itself in this crystal, by 0.57 eV, which would lower the zero-phonon line by as much. In our tests in GaN, this method's emission peaks were 0.15 to 0.9 eV too low.", "O₂ is taken as no richer than at 1000 K and 1 bar, and all else is at 0 K. With the Fermi level less than 0.01 eV above the valence-band top, or less than 0.76 eV below the conduction-band bottom, its energy is below zero, so it would form until it had pushed the Fermi level back.", "The remaining notes are on the crystal's structure and ground state.", "The crystal lies 97 meV per atom above another structure of this formula, a measured one (COD 9009764) in space group I4_1/amd."], "on_the_method": {"known_error": "This sort of defect wasn't checked systematically, but donors' levels deeper than 0.1 eV were 0.4 eV from measured ones on average, and anion vacancies' 0.6 eV; formation energies were 0.5 eV off for Schottky and Frenkel pairs, nearly all in halides, and a like calculation of neutral oxygen vacancies was 0.8 eV off."}}, "run_times": {"this_property": ["Our DFT code, r²SCAN single point (12 atoms, 48 k-points): 8 s on 4 vCPUs (Intel Xeon).", "Our DFT code, HSE06 single point with band energies (12 atoms, 32 k-points, bands at 1 k-point): 20 s on 16 vCPUs (AMD EPYC).", "Our DFT code, r²SCAN single point with band energies (12 atoms, 120 k-points, bands at 4 k-points): 14 s on 4 vCPUs (Intel Xeon).", "Our DFT code, r²SCAN DFPT Γ-point phonons, permittivity and Born charges with their ground state (12 atoms, 48 k-points, further k-points of its own for the field's response): 18 s on 16 vCPUs (AMD EPYC).", "pydefect, finite-size charge corrections, 16 runs: 2 to 5 s each on 4 vCPUs, summing to 50 s.", "Its runs, timed or not, include those on the perfect crystal, and any on an element, but not those behind its hull of competing phases."]}}